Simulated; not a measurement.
{"formula": "Ga4Al2O9", "space_group": "P-3c1", "property": "spin–orbit splittings at the band edges", "method": {"name": "r²SCAN with spin–orbit coupling", "program": "dft", "known_error": "In our tests on 11 semiconductors with no atom heavier than tellurium, r²SCAN's split-off energies were typically 5% under the measured ones (in Carrier and Wei, arXiv:cond-mat/0403409), while its gaps are usually too narrow, and its spin splittings have had only one test against measurement (Sakano et al., arXiv:1205.3005)."}, "notes": ["The bands, and so the gap, were made self-consistent with spin–orbit coupling, with no atom moved.", "The crystal has an inversion, which with time reversal keeps every level twofold, so no band's spins are split.", "Coordinates of k are in the reciprocal axes of the conventional cell.", "The remaining notes are on the crystal's structure and ground state.", "The gap in r²SCAN is typically 20 to 30% too narrow, by our tests."], "values": {"r²SCAN_gap_without_the_coupling_eV": 4.49, "r²SCAN_gap_with_the_coupling_eV": 4.49, "valence_top_at": "near k = (0.15, 0.15, 0)", "conduction_bottom_at": "Γ", "valence_spin_splitting_meV": 0, "valence_spin_splitting_coefficient_α_eV_Å": 0, "conduction_spin_splitting_meV": 0, "conduction_spin_splitting_coefficient_α_eV_Å": 0}, "structure": {"cell": {"a": 4.91, "c": 13.298}, "sites": [["Ga", "4d", "1/3", "2/3", 0.0228], ["Ga", "4d", "1/3", "2/3", 0.3121], ["Al", "4c", 0, 0, 0.1482], ["O", "6f", 0.2948, 0, 0.25], ["O", "12g", 0.0287, 0.3517, 0.9153]], "relaxed_in": "r²SCAN", "starting_structure": "a calculated one from the Alexandria database"}, "ground_state": {"method": "r²SCAN", "program": "dft", "energy_above_hull_meV_per_atom": 20, "magnetic_order": "none"}, "notes_on_the_results": {"notes": ["Without the coupling, neither edge is a threefold level that lies clear of the other bands, so no split-off energy is given."]}, "run_times": {"this_property": ["r²SCAN+SOC single point with band energies (30 atoms, 50 k-points, with a search for the band edges over many further k-points): 16 s on 16 vCPUs (AMD EPYC)."]}}